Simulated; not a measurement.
{"reaction": "[VO(H₂O)₅]²⁺ + H₃SiO₄⁻ ⇌ [VO(H₃SiO₄)(H₂O)₄]⁺ + H₂O", "what": "Binding of H₃SiO₄⁻, to give V(IV) with 1 × silicate, at a net charge of +1", "ligand": {"name": "silicate", "as_a_neutral_molecule": "H₄SiO₄", "SMILES_without_its_movable_protons,_and_with_its_donors_numbered": "[O-:1][Si]([O-:2])([O-:3])[O-:4]"}, "about": "An equilibrium in water at 25 °C and infinite dilution, of the sort that decides what wet etches, cleans and polishes dissolve and keep in solution. A complex here has one central atom, and is given in its lowest form found, with whatever number of bound waters that has. Ions and ligands are crossed to fill series, so many of these species would really precipitate, polymerise or react further, or form too slowly to be seen, and none of that is considered.", "series": ["Binding of H₃SiO₄⁻, to give M(IV) with 1 × silicate, at a net charge of +1", "Binding of L, with a charge of −1, to give V(IV) with 1 × L, at a net charge of +1", "Binding of H₃SiO₄⁻, to give V(IV) with n × silicate, at a net charge of +2 − n"], "method": {"solvent": "There are two models of the water, both inside a continuum. The fuller one gives each solute 12 explicit outer waters, beyond any that are bound to its centre. The other has no outer waters. The continuum has no hydrogen bonds, and hydrates small or highly charged ions too weakly, so without outer waters a reaction that neutralises charge is often too favourable by many powers of ten.", "structures": "The learned potential OrbMol-v2, with a cheap continuum and corrections from DFT, searched the number of bound waters, the donors, the protons' places, the shape and the conformation. The lowest forms were then relaxed in B3LYP-D4 by PySCF, in C-PCM water with SMD's radii, with def2-SVP on H to F, def2-TZVP on heavier atoms (less the main groups' f functions), and diffuse functions on N, chalcogens and halogens. They were ranked by their free energy in ωB97M-V, the main method, less 8 kJ/mol for each bound water, which is our estimate of its gain from outer waters. The lowest was given outer waters, as were any close second and any likely form with one or two more bound waters, which may last only among outer ones. The lowest of those was then taken, by that method and the potential's vibrations, or by DFT's own where those were in doubt. It's used in every method. The model with no outer waters uses the form from which that cluster was begun, which needn't be its own lowest. Except under its clusters, a species is described below as it is with no outer waters.", "outer_waters": "The learned potential searched about 250 arrangements of the outer waters on that form, and B3LYP-D4 relaxed the whole of the likeliest cluster in which the solute keeps its protons and ligands. Its vibrations are from one-sided differences of DFT's forces, less the potential's estimate of their anharmonic error. A solute X has the chemical potential of X(H₂O)₁₂, less that of (H₂O)₁₂ at a twelfth of the liquid's concentration. One minimum so stands for the liquid's many arrangements. Bound waters may come off as it relaxes, which leaves more than 12 outer ones, and those further ones are subtracted at water's own chemical potential. The solute's conformation isn't searched again among the waters, so it may keep an inner hydrogen bond that they would really open. A free ligand, or an ion with only water's ligands, usually has the mean of two or three independent searches. Any CCSD(T) value with outer waters is ωB97M-V's, plus what CCSD(T) changes in the reaction without them, in which each proton is for this counted as H₃O⁺ less H₂O. There is none if a species has another form among the waters.", "free_energies": "All methods share the terms for nuclear motion: a rigid rotor with B3LYP-D4's unscaled harmonic vibrations, from differences of its forces, with Grimme's free-rotor entropy for modes under about 100 cm⁻¹. Small imaginary wavenumbers, which waters' nearly free turns often give, count as real. The terms include the spin's multiplicity and the symmetry number, which for a complex and its clusters is that of its donors on the nearest ideal polyhedron, halved if it's chiral and its ligand isn't. A linear complex has the whole molecule's, if that is larger. Other forms, conformers and orbital degeneracy aren't counted. Solutes are at 1 mol/L, and water is the pure liquid.", "energies": "Final energies are single points by PySCF, in the def2-TZVPD basis with density fitting, in SMD's continuum of water at 25 °C, with SMD18's radii for Br and I and at least 2 Å for each metal. Elements past Kr have def2's scalar-relativistic core potentials, and there is no other relativity, no spin–orbit coupling and no counterpoise correction. The second continuum is C-PCM, with 1.2 times the van der Waals radii (1.32 Å for H, and at least 2.4 Å for metals) and no surface tensions. The values in a vacuum are on the same structures. There most ions with two or more negative charges don't bind their last electrons, which only the basis holds in. Open shells are unrestricted. Several fillings of the centre's open shell were tried where its levels lie close.", "water": "With outer waters, a water molecule's chemical potential is the step from (H₂O)₁₂ to (H₂O)₁₃, by the means of about 16 searches of each. Without them, it's that of one molecule in the continuum, at 55.34 mol/L.", "properties": "Charges, spins and Wiberg's bond orders are of ωB97M-V's orbitals in SMD, in intrinsic atomic orbitals that are built on the free atoms' Hartree–Fock orbitals. The frontier levels are that calculation's too, where the lowest empty one is often a diffuse state, and the dipole is about the centre of mass.", "tests": "Of 464 species that were searched again with twice the starts, 13 came out over 14 kJ/mol lower with outer waters, which is 2.5 powers of ten in a constant, and 13 as much higher. The largest fall was 25 kJ/mol. Of 925 searches of outer waters on ions that had several, 1 ended over 25 kJ/mol above their middle one, or the lower of two. Such a stray is left out, but wouldn't be noticed in a complex with a ligand, which nearly always has only one. In 189 reactions with no outer waters, ωB97M-V/def2-QZVPPD was 2.9 kJ/mol from the main method on average (4.2% of their free energies' mean size). In 189 reactions with no outer waters, ωB97M-V by Psi4 was 0.9 kJ/mol from the main method on average (1.3% of their free energies' mean size).", "runs": "The runs below include those on rival forms, whose warnings needn't apply to the forms that are used."}, "doubts": ["Some of these results are doubtful; see the notes after them."], "results": [{"model": "with 12 outer waters", "equation": "[VO(H₂O)₅]²⁺ + H₃SiO₄⁻ ⇌ [VO(H₃SiO₄)(H₂O)₄]⁺ + H₂O", "known_error": "Against 553 binding constants that were measured, or follow from measured constants, ωB97M-V's values with 12 outer waters were 2.5 powers of ten off on average (50% of their mean size), with a mean error of +1.8. The other methods' average misses were: PBE0-D3(BJ) 3.3, r²SCAN-D4 2.9, CCSD(T) 2.5 (on 131). Between like-charged cases that differ only in the ion or the ligand, the 2741 changes were off by 67% of their measured mean size, and 92% of the 1754 of a power of ten or more had the right sign. Within one oxidation state, the 2708 changes were off by 67% of their measured mean size, and 92% of the 1736 of a power of ten or more had the right sign. The check of ωB97M-V, whose marks were 2 powers of ten, 50% and 85%, was missed. For the 270 with a ligand that we class, like this one, as binding by one donor, the mean error was +0.3, with a standard deviation of 1.9. For the 137 with this case's charges, the mean error was +1.3, with a standard deviation of 2.0. For the 6 with this ion, the mean error was +0.5, with a standard deviation of 1.4. For the 5 with this ligand, the mean error was −0.6, with a standard deviation of 1.7.", "scatter": "Independent searches of one solute's outer waters scatter by about 6 kJ/mol, which here is a standard deviation of about 1.3 in the value.", "log₁₀ K of binding": {"ωB97M-V": 9.6, "PBE0-D3(BJ)": 8.3, "r²SCAN-D4": 8.3}, "agreement": "The 3 methods agree in sign, and span 1.3, or 14% of ωB97M-V's value. They share the structures and the model of the water, whose errors aren't in that spread."}, {"model": "with no outer waters", "equation": "[VO(H₂O)₅]²⁺ + H₃SiO₄⁻ ⇌ [VO(H₃SiO₄)(H₂O)₄]⁺ + H₂O", "known_error": "Against 553 binding constants that were measured, or follow from measured constants, ωB97M-V's values with no outer waters were 9.3 powers of ten off on average (185% of their mean size), with a mean error of +9.3. The other methods' average misses were: PBE0-D3(BJ) 10.0, r²SCAN-D4 10.1, LC-ωPBE-D3(BJ) 10.4, CCSD(T) 9.1 (on 188). Between like-charged cases that differ only in the ion or the ligand, the 2741 changes were off by 121% of their measured mean size, and 93% of the 1754 of a power of ten or more had the right sign. Within one oxidation state, the 2708 changes were off by 120% of their measured mean size, and 93% of the 1736 of a power of ten or more had the right sign. The check of ωB97M-V, whose marks were 2 powers of ten, 50% and 85%, was missed. For the 270 with a ligand that we class, like this one, as binding by one donor, the mean error was +6.9, with a standard deviation of 5.1. For the 137 with this case's charges, the mean error was +7.7, with a standard deviation of 4.2. For the 6 with this ion, the mean error was +13.8, with a standard deviation of 3.5. For the 5 with this ligand, the mean error was +8.7, with a standard deviation of 4.0.", "log₁₀ K of binding": {"ωB97M-V": 17.3, "PBE0-D3(BJ)": 18.4, "r²SCAN-D4": 18.6, "LC-ωPBE-D3(BJ)": 17.6}, "agreement": "The 4 methods agree in sign, and span 1.3, or 8% of ωB97M-V's value. They share the structures and the model of the water, whose errors aren't in that spread.", "in_another_continuum": {"ωB97M-V in C-PCM": 26.3}}], "free_energy's_parts_kJ_per_mol": {"ωB97M-V energy in a vacuum": -1045.4, "ωB97M-V SMD solvation": 924.8, "B3LYP-D4 nuclear motion, with spin and symmetry": 21.6, "total with no outer waters": -99.0, "ωB97M-V change to the model with outer waters": 44.4, "total with 12 outer waters": -54.6}, "species": [{"species": "[VO(H₂O)₅]²⁺", "spin": "doublet", "spins_tried": ["doublet"], "ωB97M-V_⟨S²⟩": 0.769, "coordination_number": 6, "shape": "octahedral", "opposite_each_other": ["H₂O and H₂O", "H₂O and H₂O", "H₂O and O"], "bonds_to_the_centre": [{"donor": "O", "B3LYP-D4_lengths_Å": [1.573], "ωB97M-V_bond_orders": [2.19]}, {"donor": "H₂O", "B3LYP-D4_lengths_Å": [2.045, 2.05, 2.056, 2.06, 2.234], "ωB97M-V_bond_orders": [0.35, 0.34, 0.34, 0.34, 0.18]}], "ωB97M-V_charges_e": {"V": 1.46, "H₂O, on average": 0.19, "O": -0.43}, "ωB97M-V_spin_on_the_centre": 1.16, "most_positive_proton": {"on": "O", "ωB97M-V_charge_e": 0.454, "B3LYP-D4_bond_length_Å": 0.973}, "ωB97M-V_levels_eV": {"highest filled": -10.952, "lowest empty": -0.241}, "ωB97M-V_dipole_D": 12.25, "ωB97M-V_SMD_solvation_energy_kJ_per_mol": -1002.0, "B3LYP-D4_zero_point_energy_kJ_per_mol": 335.9, "symmetry_number": 4, "searched": {"relaxations by the learned potential": 396, "constitutions ranked by DFT": 13, "forms that DFT began to relax": 12}, "other_forms": [{"form": "[VO(H₂O)₄]²⁺", "spin": "doublet", "shape": "square pyramidal", "donors": {"H₂O": 4, "O": 1}, "free_energy_above_it_with_no_outer_waters_kJ_per_mol": {"ωB97M-V": 27.4, "PBE0-D3(BJ)": 23.2, "r²SCAN-D4": 28.2, "LC-ωPBE-D3(BJ)": 22.7}}], "its_clusters_with_outer_waters": [{"hydrogen_bonds_given_to_the_outer_waters": 10, "hydrogen_bonds_taken_from_them": 0, "ωB97M-V_charge_on_them_e": 0.78, "B3LYP-D4_bonds_to_the_centre_Å": {"O": [1.588], "H₂O": [2.02, 2.03, 2.058, 2.071, 2.228]}, "ωB97M-V_chemical_potential_less_that_with_no_outer_waters_kJ_per_mol": -55.7}, {"hydrogen_bonds_given_to_the_outer_waters": 9, "hydrogen_bonds_taken_from_them": 1, "ωB97M-V_charge_on_them_e": 0.7, "B3LYP-D4_bonds_to_the_centre_Å": {"O": [1.583], "H₂O": [2.028, 2.031, 2.039, 2.042, 2.388]}, "ωB97M-V_chemical_potential_less_that_with_no_outer_waters_kJ_per_mol": -37.8}, {"hydrogen_bonds_given_to_the_outer_waters": 10, "hydrogen_bonds_taken_from_them": 2, "ωB97M-V_charge_on_them_e": 0.74, "B3LYP-D4_bonds_to_the_centre_Å": {"O": [1.584], "H₂O": [2.012, 2.02, 2.05, 2.074, 2.325]}, "ωB97M-V_chemical_potential_less_that_with_no_outer_waters_kJ_per_mol": -48.5}]}, {"species": "H₃SiO₄⁻", "spin": "singlet", "the_ligands'_movable_protons_are_on": {"O": 3}, "most_positive_proton": {"on": "O", "ωB97M-V_charge_e": 0.409, "B3LYP-D4_bond_length_Å": 0.968}, "ωB97M-V_most_negative_donor's_charge_e": -1.24, "ωB97M-V_levels_eV": {"highest filled": -9.673, "lowest empty": 0.75}, "ωB97M-V_dipole_D": 2.56, "ωB97M-V_SMD_solvation_energy_kJ_per_mol": -328.1, "B3LYP-D4_zero_point_energy_kJ_per_mol": 118.1, "symmetry_number": 3, "searched": {"relaxations by the learned potential": 176, "constitutions ranked by DFT": 1, "forms that DFT began to relax": 5}, "its_clusters_with_outer_waters": [{"hydrogen_bonds_given_to_the_outer_waters": 3, "hydrogen_bonds_taken_from_them": 6, "ωB97M-V_charge_on_them_e": -0.26, "ωB97M-V_chemical_potential_less_that_with_no_outer_waters_kJ_per_mol": -28.3}, {"hydrogen_bonds_given_to_the_outer_waters": 3, "hydrogen_bonds_taken_from_them": 6, "ωB97M-V_charge_on_them_e": -0.26, "ωB97M-V_chemical_potential_less_that_with_no_outer_waters_kJ_per_mol": -24.0}, {"hydrogen_bonds_given_to_the_outer_waters": 3, "hydrogen_bonds_taken_from_them": 6, "ωB97M-V_charge_on_them_e": -0.25, "ωB97M-V_chemical_potential_less_that_with_no_outer_waters_kJ_per_mol": -29.5}]}, {"species": "[VO(H₃SiO₄)(H₂O)₄]⁺", "spin": "doublet", "spins_tried": ["doublet"], "ωB97M-V_⟨S²⟩": 0.765, "coordination_number": 6, "shape": "distorted octahedral", "opposite_each_other": ["H₂O and H₂O", "H₂O and O", "H₂O and O of H₃SiO₄"], "bonds_to_the_centre": [{"donor": "O of H₃SiO₄", "B3LYP-D4_lengths_Å": [1.9], "ωB97M-V_bond_orders": [0.6]}, {"donor": "O", "B3LYP-D4_lengths_Å": [1.587], "ωB97M-V_bond_orders": [2.08]}, {"donor": "H₂O", "B3LYP-D4_lengths_Å": [2.061, 2.101, 2.114, 2.291], "ωB97M-V_bond_orders": [0.34, 0.3, 0.28, 0.16]}], "ωB97M-V_charges_e": {"V": 1.43, "H₃SiO₄": -0.49, "H₂O, on average": 0.15, "O": -0.52}, "ωB97M-V_spin_on_the_centre": 1.11, "the_ligands'_movable_protons_are_on": {"O": 3}, "most_positive_proton": {"on": "O", "ωB97M-V_charge_e": 0.447, "B3LYP-D4_bond_length_Å": 0.972}, "ωB97M-V_levels_eV": {"highest filled": -9.964, "lowest empty": 0.255}, "ωB97M-V_dipole_D": 15.05, "ωB97M-V_SMD_solvation_energy_kJ_per_mol": -374.5, "B3LYP-D4_zero_point_energy_kJ_per_mol": 397.7, "symmetry_number": 1, "searched": {"relaxations by the learned potential": 220, "constitutions ranked by DFT": 27, "forms that DFT began to relax": 9}, "B3LYP-D4_harmonic_wavenumbers_cm⁻¹": "14i 45 84 98 115 129 137 152 172 180 194 206 219 225 245 253 260 268 285 289 315 336 353 357 382 390 396 427 454 493 505 522 626 653 662 742 775 789 809 868 870 882 931 999 1051 1573 1587 1596 1597 3371 3514 3729 3739 3780 3802 3802 3805 3807 3810 3811", "B3LYP-D4_atoms_Å": "V 0.000 0.000 0.000; O -1.863 0.363 -0.078; Si -3.219 -0.410 0.262; O -3.244 -0.574 1.907; O -4.591 0.291 -0.285; O -3.115 -1.880 -0.484; O 0.256 1.776 1.093; O -0.479 -0.699 2.128; O 1.829 -0.756 0.745; O -0.408 -1.932 -0.592; O 0.634 0.578 -1.335; H -4.901 1.110 0.132; H -3.965 -1.048 2.348; H -3.785 -2.567 -0.350; H 0.064 -2.646 -0.134; H 1.119 2.210 0.987; H 2.095 -0.469 1.635; H -1.443 -0.753 2.310; H 0.134 1.652 2.050; H -1.367 -2.173 -0.616; H -0.098 -1.537 2.432; H 2.597 -0.597 0.171", "its_clusters_with_outer_waters": [{"hydrogen_bonds_given_to_the_outer_waters": 9, "hydrogen_bonds_taken_from_them": 3, "ωB97M-V_charge_on_them_e": 0.56, "B3LYP-D4_bonds_to_the_centre_Å": {"O of H₃SiO₄": [1.934], "O": [1.597], "H₂O": [2.062, 2.067, 2.089, 2.254]}, "ωB97M-V_chemical_potential_less_that_with_no_outer_waters_kJ_per_mol": -39.2}], "the_first_cluster's_B3LYP-D4_atoms_Å": "V 0.000 0.000 0.000; O -1.904 0.227 -0.248; Si -3.202 -0.702 -0.068; O -3.389 -0.967 1.559; O -4.561 -0.056 -0.694; O -2.895 -2.136 -0.826; O 0.051 1.789 1.024; O -0.653 -0.853 1.982; O 1.817 -0.501 0.900; O -0.168 -1.968 -0.609; O 0.662 0.579 -1.334; H -5.251 0.301 -0.078; H -4.241 -1.382 1.848; H -3.575 -2.832 -0.646; H 0.261 -2.646 -0.007; H 0.924 2.267 0.950; H 1.896 -0.222 1.851; H -1.597 -1.084 2.073; H -0.166 1.764 1.995; H -1.101 -2.256 -0.751; H -0.136 -1.518 2.488; H 2.562 -0.072 0.416; O -6.331 0.823 1.153; H -5.784 1.571 1.508; H -7.160 1.217 0.843; O -5.039 -3.668 -0.062; H -4.838 -4.517 0.362; H -5.444 -3.122 0.646; O 2.402 3.041 0.758; H 2.932 2.379 0.260; H 2.861 3.150 1.604; O -4.567 2.728 1.980; H -4.865 3.623 2.204; H -3.882 2.837 1.266; O 1.058 -2.467 3.435; H 1.475 -1.606 3.671; H 0.723 -2.845 4.262; O -2.630 2.849 0.078; H -2.361 1.908 -0.076; H -1.835 3.236 0.476; O 3.441 0.946 -0.731; H 4.279 0.750 -1.176; H 2.745 0.877 -1.411; O -3.069 1.004 3.557; H -3.596 1.727 3.149; H -3.146 0.284 2.895; O -0.470 1.729 3.658; H -1.430 1.456 3.673; H -0.433 2.599 4.083; O 1.838 0.158 3.529; H 2.581 0.610 3.954; H 1.043 0.722 3.681; O -5.924 -1.817 1.928; H -6.255 -0.907 1.746; H -6.292 -2.072 2.788; O 0.945 -3.774 0.988; H 1.085 -3.355 1.867; H 1.828 -4.034 0.684"}], "notes_on_the_results": {"doubts": ["[VO(H₂O)₅]²⁺: In a cluster with outer waters: It has an imaginary wavenumber of 115i cm⁻¹, which was counted as real, so it may not be a minimum."]}, "run_times": ["a search by a learned potential (OrbMol-v2, with a cheap continuum), with single points by B3LYP-D4 in C-PCM water in PySCF, 4 runs (3 to 20 atoms): 18 to 168 s each on 8 vCPUs (AMD EPYC, Intel Xeon).", "relaxation of the likeliest forms by B3LYP-D4 in C-PCM water, in PySCF, 3 runs (17 atoms): 170 to 589 s each on 8 vCPUs (AMD EPYC).", "a search by a learned potential (OrbMol-v2, with a cheap continuum), with single points and forces by B3LYP-D4 in C-PCM water in PySCF (17 atoms): 227 s on 8 vCPUs (AMD EPYC).", "relaxation of the likeliest forms by B3LYP-D4 in C-PCM water, in PySCF, 2 runs (3 to 8 atoms): 17 to 177 s each on 4 vCPUs (AMD EPYC).", "vibrations by B3LYP-D4 in C-PCM water, in PySCF, 2 runs (3 to 8 atoms): 5 to 91 s each on 4 vCPUs (AMD EPYC).", "def2-TZVPD single points in PySCF, in four functionals in SMD water, and in ωB97M-V also in C-PCM and a vacuum, 13 runs (3 to 22 atoms): 11 to 1,505 s each on 4 vCPUs (AMD EPYC).", "vibrations by B3LYP-D4 in C-PCM water, in PySCF, 4 runs (14 to 22 atoms): 173 to 778 s each on 16 vCPUs (AMD EPYC, Intel Xeon).", "a search of outer waters by a learned potential (OrbMol-v2, with a cheap continuum), 7 runs (44 to 58 atoms): 609 to 1,381 s each on 32 vCPUs (AMD EPYC, Intel Xeon).", "relaxation with outer waters by B3LYP-D4 in C-PCM water, in PySCF, 6 runs (44 to 53 atoms): 348 to 2,000 s each on 16 vCPUs (AMD EPYC, Intel Xeon).", "vibrations with outer waters by B3LYP-D4 in C-PCM water, in PySCF, 16 runs (44 to 58 atoms): 1,371 to 2,933 s each on 32 vCPUs (AMD EPYC, Intel Xeon).", "def2-TZVPD single points in PySCF, in three functionals in SMD water, 6 runs (44 to 53 atoms): 546 to 1,956 s each on 16 vCPUs (AMD EPYC, Intel Xeon).", "a search by a learned potential (OrbMol-v2, with a cheap continuum), with single points and forces by B3LYP-D4 in C-PCM water in PySCF (25 atoms): 789 s on 16 vCPUs (AMD EPYC).", "relaxation of the likeliest forms by B3LYP-D4 in C-PCM water, in PySCF (22 atoms): 1,327 s on 16 vCPUs (Intel Xeon).", "relaxation with outer waters by B3LYP-D4 in C-PCM water, in PySCF (58 atoms): 1,717 s on 32 vCPUs (AMD EPYC).", "def2-TZVPD single points in PySCF, in three functionals in SMD water (58 atoms): 1,675 s on 32 vCPUs (AMD EPYC)."]}